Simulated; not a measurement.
{"formula": "CdZnPdF6", "space_group": "P-31c", "property": "band gap", "method": {"name": "HSE06, without phonons or spin–orbit coupling", "program": "dft", "known_error": "In our one test on a magnet of a 4d or 5d metal HSE06's gap was about 2 eV wider than the measured one, and in 44 magnetic insulators of 3d metals it missed by 0.7 eV on average."}, "notes": ["HSE06's band edges were sought on its k-mesh, at points where the ground state's bands lie at or near their edges, and where its own levels pointed to a narrower gap. So a place that symmetry doesn't fix is usually taken from those bands, and is only rough.", "Excitations within a partly filled d shell can absorb light far below this gap.", "Coordinates of k are in the reciprocal axes of the conventional cell.", "The remaining notes are on the crystal's structure and ground state.", "r²SCAN can choose the wrong magnetic order, or give one to a crystal that really has none."], "values": {"band_gap_eV": 4.16, "gap_type": "indirect", "valence_top_at": "near k = (0, 0, 0.33)", "conduction_bottom_at": "L", "least_direct_gap_eV": 4.2, "least_direct_gap_at": "near k = (0.19, 0.17, 0.41)"}, "structure": {"cell": {"a": 5.438, "c": 9.419}, "sites": [["Cd", "2b", 0, 0, 0], ["Zn", "2c", "1/3", "2/3", 0.25], ["Pd", "2d", "2/3", "1/3", 0.25], ["F", "12i", 0.0206, 0.3529, 0.1325]], "relaxed_in": "r²SCAN", "starting_structure": "a calculated one from the Alexandria database"}, "ground_state": {"method": "r²SCAN", "program": "dft", "energy_above_hull_meV_per_atom": 36, "band_gap_eV": 2.38, "magnetic_order": "antiferromagnetic"}, "run_times": {"this_property": ["HSE06 single point with band energies (18 atoms, 48 k-points, bands at 3 k-points, spin-polarised): 2.1 min on 16 vCPUs (Intel Xeon)."]}}